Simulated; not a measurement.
{"formula": "CuGaSe2", "space_group": "P3m1", "property": "electric field gradients and quadrupole couplings", "method": {"name": "r²SCAN", "program": "dft", "known_error": "In our tests on 74 crystals, 83 quadrupole couplings of various elements lay typically 10% from the measured ones, and within 25% four times in five, though small ones can be far off."}, "notes": ["The gradients are for atoms at rest. Vzz is the tensor's principal value of largest size. A coupling is the size of eQVzz/h, for the isotope's tabulated quadrupole moment Q (Stone, IAEA, INDC(NDS)-0833, 2021). A site's number counts its element's sites in the structure's order.", "The remaining notes are on the crystal's structure and ground state.", "r²SCAN puts Cu's and Ag's filled d levels too high, so such a compound's gap is typically 0.6 to 1.1 eV too narrow, and can close."], "caution": "Some of these results are doubtful; see the notes after them.", "structure": {"cell": {"a": 3.965, "c": 6.497}, "sites": [["Cu", "1a", 0, 0, 0], ["Ga", "1b", "1/3", "2/3", 0.4552], ["Se", "1a", 0, 0, 0.621], ["Se", "1b", "1/3", "2/3", 0.0953]], "relaxed_in": "r²SCAN", "starting_structure": "a calculated one from the Alexandria database"}, "values": {"sites": {"Cu": {"Vzz_1e21_V_per_m2": 5.6, "asymmetry": 0.0, "Vzz_axis": "along c (towards a neighbouring Se)", "isotope": "63Cu", "quadrupole_coupling_size_MHz": 29.8, "highest_NQR_line_MHz": 14.9}, "Ga": {"Vzz_1e21_V_per_m2": -6.91, "asymmetry": 0.0, "isotope": "69Ga", "quadrupole_coupling_size_MHz": 28.6, "highest_NQR_line_MHz": 14.3}, "Se1": {"Vzz_1e21_V_per_m2": -11.7, "asymmetry": 0.0}, "Se2": {"Vzz_1e21_V_per_m2": 26.4, "asymmetry": 0.0}}}, "ground_state": {"method": "r²SCAN", "program": "dft", "energy_above_hull_meV_per_atom": 92, "magnetic_order": "none"}, "notes_on_the_results": {"notes": ["By Löwdin's projections, Cu's d orbitals hold 9.81 electrons, and dxy + dx²−y² − (dxz + dyz)/2 − dz² is +0.02, with z along the axis of Vzz. These counts move charge from anions to cations, so they compare only between sites with like neighbours, and to about 0.03 electron. A positive imbalance makes Vzz more positive, but uneven p orbitals, which aren't counted, often outweigh it.", "At Ga, Se1 and Se2, a coarser mesh of k-points may change the gradient by up to a quarter, or by 0.04 × 10²¹ V/m² where it is small.", "The remaining notes are on the crystal's structure and ground state.", "The crystal lies 92 meV per atom above another structure of this formula, a measured one (COD 1563485) in space group I-42d."]}, "run_times": {"this_property": ["r²SCAN single point with electric field gradients, 2 runs (4 atoms): 19 s (5,616 k-points) and 38 s (12,150 k-points) on 16 vCPUs (AMD EPYC).", "r²SCAN single point (4 atoms, 2,890 k-points): 37 s on 4 vCPUs (AMD EPYC).", "Together these used 18 vCPU-minutes."]}}